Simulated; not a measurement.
{"formula": "YAgSnS4", "space_group": "Imma", "property": "large polarons", "method": {"name": "r²SCAN, by Fröhlich's model and Feynman's solution of it, from the band masses, the Born charges and the vibrations at Γ", "program": "dft", "known_error": "In our tests on six simple semiconductors and halides, the electrons' coupling lay within 20% of the value that follows from measurements in five (listed by Devreese, arXiv:cond-mat/0004497) and was half of it in CuCl (whose measured phonon we took from memory), and holes, edges of d or f bands and compounds of Pb, Bi or Po weren't tested."}, "notes": ["Spin–orbit coupling is left out. Where an edge is made of the levels of Sn, other than s levels, it can change that carrier's mass severalfold, and the other values change with the mass.", "Masses are in electron masses, at the polar phonons' energy from each band edge, and α is the Fröhlich coupling. The model leaves out short-range forces, which can trap a carrier whatever its α.", "The remaining notes are on the crystal's structure and ground state.", "r²SCAN puts Cu's and Ag's filled d levels too high, so such a compound's gap is typically 0.6 to 1.1 eV too narrow, and can close."], "caution": "Some of these results are doubtful; see the notes after them.", "structure": {"cell": {"a": 7.694, "b": 7.899, "c": 11.025}, "sites": [["Ag", "4e", 0, 0.25, 0.6232], ["Y", "4a", 0, 0, 0], ["Sn", "4c", 0.25, 0.25, 0.25], ["S", "8h", 0, 0.0246, 0.2505], ["S", "8i", 0.2409, 0.25, 0.0178]], "relaxed_in": "r²SCAN", "starting_structure": "a calculated one from the Alexandria database"}, "values": {"electron_frohlich_coupling": 0.541, "electron_polaron_binding_meV": 18, "electron_polaron_mass_m_e": 0.22, "hole_frohlich_coupling": 1.21, "hole_polaron_binding_meV": 41, "hole_polaron_mass_m_e": 0.94, "mean_longitudinal_polar_phonon_meV": 34}, "ground_state": {"method": "r²SCAN", "program": "dft", "energy_above_hull_meV_per_atom": 21, "magnetic_order": "none"}, "notes_on_the_results": {"notes": ["ε∞ is 7.58 and ε₀ is 14.1, and 1/ε∞ − 1/ε₀, as a mean over directions, is 0.0609. The longitudinal polar modes that screen most lie between 28 and 40 meV.", "Electrons, at Γ: the conductivity mass is 0.20, and α uses ⟨√m⟩² = 0.19. Summed over the polar modes, α is 0.54, and with a mean phonon of 34 meV the length √(ħ/2mω) is 24.5 Å. The polaron is bound by 18.3 meV, and its mass is 0.22.", "Holes, at Γ: the conductivity mass is 0.65, and α uses ⟨√m⟩² = 0.98. Summed over the polar modes, α is 1.21, and with a mean phonon of 33 meV the length √(ħ/2mω) is 10.8 Å. The polaron is bound by 40.8 meV, and its mass is 0.94. With the band's anisotropy, the coupling adds to the polaron's mass, to first order, as α = 1.93 would in a round band. By direction and band, the masses run from about 0.20 to 8.5 or more, so one mass stands for them only roughly.", "Each band within 0.12 eV of an edge is calculated out to 0.4 Å⁻¹ from it, and interpolated smoothly between the calculated directions. The conductivity mass is from the carriers' mean squared speed in those bands, by Boltzmann's weights. Their kT is set to two fifths of the phonons' energy, so that a parabolic band's current would be carried at that energy.", "For the coupling and the range of masses, a band is taken as a parabola in each direction, which understates α and the polaron's mass where it flattens further out. Where it doesn't reach the phonons' energy, the parabola is fitted where it comes nearest to that, and is rough. In the coupling, a split-off band counts by its Boltzmann factor at 300 K, or is left out if it's over 0.04 eV away and flat in some direction. A polaron's mass is the conductivity mass times the factor that Feynman's whole solution gives for the ellipsoid that best fits its band.", "With so narrow a calculated gap, ε∞ and a light band's mass can be far off, and the polarons' values with them."]}, "run_times": {"this_property": ["r²SCAN DFPT Γ-point phonons, permittivity and Born charges with their ground state (14 atoms, 5×5×5 k-mesh, further k-points of its own for the field's response): 1.8 min on 16 vCPUs (AMD EPYC).", "r²SCAN single point with band energies (14 atoms, 4×4×4 k-mesh, bands at 56 k-points): 9 s on 16 vCPUs (AMD EPYC).", "r²SCAN single point with band energies (14 atoms, 4×4×4 k-mesh, bands at 7 k-points): 14 s on 4 vCPUs (AMD EPYC).", "r²SCAN single point with band energies (14 atoms, 4×4×4 k-mesh, bands at 169 k-points): 72 s on 4 vCPUs (Intel Xeon).", "Together these used 37 vCPU-minutes."]}}